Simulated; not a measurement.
{"formula": "Ba2Pt4AgIn3", "space_group": "P-4m2", "property": "optical response and colour of a metal", "method": {"name": "r²SCAN", "program": "dft", "known_error": "In our tests on 21 metals, its reflectance near 633 nm missed the measured one by 4 percentage points in the median, but by 19 to 28 in copper, TiN and AuAl₂, and in an earlier test by 38 in VN."}, "notes": ["The spectrum is that of independent particles, without local fields or spin–orbit coupling. The free electrons' damping isn't calculated, but taken as 0.1 eV. The transitions between bands are smeared by 0.1 eV, and their lifetimes, which would smooth peaks and dips, are left out.", "A reflectance is a flat surface's at normal incidence, and the colour is that of its mirror reflection in daylight. They and ε are means over polarisations. The film is free-standing and has that mean ε, and the sunlight is AM1.5G. The sphere is far smaller than the wavelength, and a value for a range is a mean over photon energy.", "The lowest plasmon is taken as the first energy at which ε₁ rises through zero with an ε₂ under 2, or under 5 if that zero is sharp. The strongest peak of energy loss can lie far higher. Over 8 eV ε₁ often grazes zero, so the plasmon can be many eV wide, and another zero could have counted. Its energy hasn't been tested against measurement."], "structure": {"cell": {"a": 4.727, "c": 10.798}, "sites": [["Ba", "2g", 0, 0.5, 0.2468], ["Pt", "1a", 0, 0, 0], ["Pt", "1b", 0.5, 0.5, 0], ["Pt", "2g", 0, 0.5, 0.6338], ["Ag", "1c", 0.5, 0.5, 0.5], ["In", "1d", 0, 0, 0.5], ["In", "2g", 0, 0.5, 0.881]], "relaxed_in": "r²SCAN", "starting_structure": "a calculated one from the Alexandria database"}, "values": {"unscreened_plasma_energy_of_free_electrons_eV": 4.18, "least_unscreened_plasma_energy_over_polarisations_eV": 2.89, "polarisation_of_plasmon_and_onset": "across c", "lowest_plasmon_eV": 10.33, "interband_onset_eV": null, "reflectance_percent": {"450 nm": 44, "550 nm": 51, "633 nm": 58, "650 nm": 60}, "permittivity_at_633_nm": {"ε1": -6.0, "ε2": 12}, "interband_ε2": {"0.5 eV": 66, "0.75 eV": 33, "1 eV": 38, "1.25 eV": 23, "1.5 eV": 19, "2 eV": 11, "3 eV": 9.5, "5 eV": 4.6}, "plasmonic_quality_−ε1/ε2_at_633_nm": 0.51, "colour_CIELAB": {"L*": 77, "a*": 3, "b*": 7, "C*": 7}, "sunlight_absorbed_by_an_opaque_piece_percent": 39, "daylight_through_a_10_nm_film_percent": 38, "width_of_hyperbolic_range_eV": 0.0, "absorption_of_a_small_sphere_in_water_um2_per_um3": {"400 to 700 nm": 25, "700 to 1350 nm": 6.1}, "mean_interband_ε2_from_800_to_2500_nm": 32}, "ground_state": {"method": "r²SCAN", "program": "dft", "energy_above_hull_meV_per_atom": 38, "magnetic_order": "none"}, "notes_on_the_results": {"notes": ["The free electrons' plasma energy is 4.18 eV (4.7 across c and 2.9 along c). The plasmon is given for light polarised across c, where the crystal conducts best. That polarisation's ε₁ first rises through zero at 5.89 eV, but with an ε₂ of 3.5 that is too damped to count as a plasmon. With such a loss a zero counts only if its width is under a fifth of its energy, and this one's width is 5.65 eV. The lowest zero that is sharp, or has little loss, is the plasmon at 10.33 eV.", "For light polarised across c, the ε₂ of the transitions between bands is already over 1 at 0.3 eV, the lowest energy that is looked at, so no onset is given. A clear window, in which it stays under 1 just above the plasmon, is looked for only where the plasmon lies under 5 eV.", "The absorption of a small sphere of it in water has no strong, clear peak between 0.5 and 5 eV, but rises to 74 μm² per μm³ by 5 eV. The sphere's plasmon needs ε₁ near −3.5 and a small ε₂.", "From 3.96 eV to 5.32 eV, ε₁ is negative for one polarisation and positive for another, and that is the widest of several such stretches. But to count as hyperbolic it has to be larger in size than ε₂ in both, and no such range is 0.05 eV wide. Within that stretch it comes nearest at 4.20 eV, where ε is −2.0 + 4.8i across c and 1.0 + 6.0i along c."]}, "run_times": {"this_property": ["r²SCAN single point with independent-particle optics (10 atoms, 256 k-points, 128-point k-mesh for the optics, 177 bands, k·p interpolation between the k-points): 2.6 min on 4 vCPUs (AMD EPYC)."]}}